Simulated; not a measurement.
{"formula": "Ba2LaNbO6", "space_group": "C2/m", "property": "point defect", "of": {"defect": "Ti on Nb's site"}, "method": {"name": "r²SCAN supercell at one k-point, searched from several starting structures in PBEsol, relaxed in VASP, given its energies by single points in our DFT code, corrected for its size, and set against HSE06's band edges", "program": "VASP 6.6.1 for the supercells' structures, with our DFT code for their energies, our DFT code for the band edges and the permittivity, and pydefect 0.10.1 for the correction", "known_error": "Twenty-four acceptors' levels were 0.26 eV from measured ones on average, and mostly too deep, and localised holes were up to 0.8 eV too deep; formation energies were 0.5 eV off for Schottky and Frenkel pairs, nearly all in halides, and a like calculation of neutral oxygen vacancies was 0.8 eV off. All those tests but the oxygen vacancies' had VASP's energies for the supercells, and not our DFT code's. The cells weren't relaxed again in our DFT code, which would usually change the energies only slightly."}, "notes": ["Charges from +3 to −1 were calculated, in a supercell of 60 atoms whose images lie 10.5 Å apart. There, at one mean-value k-point, away from Γ, VASP relaxed 17 defect structures with PBEsol, and then, with r²SCAN, the best at each charge that the defect held. A relaxation stops, often at its first step in the second functional, once it is predicted to gain under 4 meV more in the first or 8 meV in the second, and that gain is counted. One that runs out of steps may have up to 50 meV left. The size correction (after Kumagai and Oba) uses a static permittivity of 35 to 61 by axis.", "Where Ti has a partly filled d or f shell, its levels are less sure, since r²SCAN misplaces such a shell.", "This Ti has no valence electron left to give once the defect's charge is −1, so at +1 the further holes are on the host's atoms. Only the nearest neighbours are listed, so longer bonds may be left out. In such a compound of Nb, HSE06's gap may be too wide as well as too narrow, and the levels' depths err with it. The edges' error also passes into the formation energies of charged states, and of those with a shallow or localised carrier.", "The remaining notes are on the crystal's structure and ground state.", "In a wide-gap oxide of Ti, V, Nb, Ta, Mo or W, the gap in r²SCAN is typically 0 to 15% below the measured edge of absorption, by our tests."], "caution": "Some of these results are doubtful; see the notes after them.", "values": {"host_band_gap_eV": 4.58, "stable_charges": null, "transition_levels": [{"charges": "0/-1", "above_valence_band_eV": null, "below_conduction_band_eV": null}], "formation_energy_with_fermi_level_at_valence_band_top_eV": {"0": null, "-1": 2.69}, "formation_energy_with_fermi_level_in_mid_gap_eV": 0.4, "growth_for_these_energies": {"favours_the_defect": "most", "chemical_potentials_from_elements_at_0_K_eV": {"Ti": -8.88, "Nb": -9.08}, "in_equilibrium_with": ["O₂ gas at 1000 K and 1 bar", "solid La₂O₃ from the Materials Project", "solid Ba₂TiO₄ from the Materials Project"]}, "unpaired_electrons": {"0": 1, "-1": 0}}, "structure": {"cell": {"a": 10.529, "b": 6.092, "c": 6.171, "beta": 125.13}, "sites": [["Ba", "4i", 0.2478, 0, 0.7407], ["La", "2a", 0, 0, 0], ["Nb", "2d", 0, 0.5, 0.5], ["O", "4i", 0.2738, 0, 0.2012], ["O", "8j", 0.0402, 0.2687, 0.3152]], "relaxed_in": "r²SCAN", "starting_structure": "a measured one from the Crystallography Open Database"}, "ground_state": {"method": "r²SCAN", "program": "our DFT code", "energy_above_hull_meV_per_atom": 0, "magnetic_order": "none"}, "notes_on_the_results": {"notes": ["Aligned by the mean electrostatic potential, HSE06's valence-band top lies 0.72 eV below r²SCAN's, and its conduction-band bottom 0.29 eV above r²SCAN's, whose gap is 3.58 eV with the supercell's settings. Unless it is said below, a deep level stays put while those edges move, so its depth changes by that edge's shift.", "The formation energies and levels are from single points in our DFT code with r²SCAN, at the same k-point, on the structures that VASP relaxed: the perfect cell's and the defect's at charges of +2, +1, 0 and −1, and also as the trapped hole distorts it. The elements' energies are our DFT code's too, as the chemical potentials are. The structures, the spins, the orbitals that decide which states count and the relaxation that follows a capture are VASP's. So are r²SCAN's own gap and band edges above.", "At a charge of −1, it has 6 O at 2.00 Å, where Nb had 6 O at 2.01 Å. At a charge of +1, it has 6 O at 1.84 to 2.14 Å, where Nb had 6 O at 2.01 Å, and one O atom has moved 1.0 Å off its site, and two O have formed a bond of 1.51 Å.", "The following capture's numbers are only for information, and aren't settled, since the energy of one of its two charges isn't. At a charge of 0 the defect can capture an electron from the conduction-band bottom, which frees 3.47 eV. The atoms then move, by 3.5 amu^½ Å in mass-weighted distance, and give 1.28 eV to phonons, so the emission peaks at 2.19 eV. Of that relaxation, 0.36 eV is the correction for the cell's size, mostly for the ions' polarisation beyond it. The motion and its forces are only those within the cell. By the forces that set off that motion, the phonons' mean energy is 53 meV, and so the Huang–Rhys factor is 24. That makes the band 0.62 eV wide at half its height in the cold, and 0.70 eV at 300 K. The two states' parabolas cross 0.93 eV up, which is the classical barrier to capture without light. Any error in HSE06's gap passes into these energies. This capture is at the level (0/−1), 1.11 eV above the valence-band top and 3.47 eV below the conduction-band bottom. That isn't among the levels above, since the state at a charge of 0 misses being stable by 0.17 eV where it comes nearest. In that state the hole traps itself. It is shared by two O, which close from 2.82 to 2.37 Å and hold 47% and 35% of its orbital.", "At a charge of +1, but for the move of the valence-band top to HSE06's, holes are bound hardly more deeply than in the perfect crystal, if at all, and may lie on the host. So that charge isn't counted. The charge 0 misses being stable by 0.17 eV. But its hole is taken to move with the valence-band top from r²SCAN to HSE06, which adds 0.72 eV, while those at +1 aren't, in much the same structure. So it may be stable, and its energy and levels aren't settled. Whether a charge more positive than 0 is stable isn't known, since that turns on an energy that this method can't give.", "These numbers aren't settled, and are only for information. The charges that came out stable are +1 and −1. With the Fermi level at the valence-band top, the formation energy came out at 0.19 eV at a charge of +2, 0.13 eV at +1 and 1.58 eV at 0. A localised carrier's energy is from an orbital of the distorted cell without it, and moves with its band edge from r²SCAN to HSE06. Counted from the valence-band top, the runs put the level (+1/−1) at 1.28 eV.", "O₂ is taken as no richer than at 1000 K and 1 bar, and all else is at 0 K. With the Fermi level less than 1.90 eV below the conduction-band bottom its energy is below zero, so it would form until it had pushed the Fermi level back."]}, "run_times": {"this_property": ["Our DFT code, r²SCAN single point (10 atoms, 60 k-points): 10 s on 4 vCPUs (Intel Xeon).", "Our DFT code, HSE06 single point with band energies (10 atoms, 3×3×3 k-mesh, bands at 6 k-points): 24 s on 16 vCPUs (AMD EPYC).", "Our DFT code, r²SCAN single point with band energies (10 atoms, 5×5×5 k-mesh, bands at 4 k-points): 19 s on 4 vCPUs (Intel Xeon).", "Our DFT code, r²SCAN DFPT Γ-point phonons, permittivity and Born charges with their ground state (10 atoms, 60 k-points, further k-points of its own for the field's response): 18 s on 16 vCPUs (AMD EPYC).", "pydefect, finite-size charge corrections, 22 runs: 2 to 3 s each on 4 vCPUs, summing to 48 s.", "Our DFT code, r²SCAN single point, 6 runs (60 atoms, 1 k-point): from 16 s (charged cell) to 50 s (spin-polarised, charged cell) on 4 vCPUs (Intel Xeon), summing to 3.0 min.", "Our DFT code, r²SCAN single point with band energies (10 atoms, 5×5×5 k-mesh, bands at 16 k-points): 14 s on 4 vCPUs (Intel Xeon).", "Its runs, timed or not, include those on the perfect crystal, and any on an element, but not those behind its hull of competing phases."]}}